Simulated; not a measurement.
{"formula": "Cu2MgSiS4", "space_group": "Pmn2_1", "property": "the band gap in LAK, TASK, mTASK or HLE17, semilocal stand-ins for a hybrid", "method": {"name": "a meta-GGA made for gaps, starting from the crystal as relaxed in r²SCAN", "program": "VASP 6.6.1", "settings": {"functional": "TASK"}, "run_in": "TASK", "in_general": "Each meta-GGA is self-consistent on the ground state's structure and magnetic order, without spin–orbit coupling. Against measured gaps, our mean signed errors for s–p semiconductors and for insulators over 4.5 eV were: TASK +0.1 and −0.5 eV, mTASK +0.4 and +0.5, LAK −0.2 and −2.4, HLE17 −0.3 and −1.7, and r²SCAN −0.6 and −2.5. All were low for oxides with empty d shells, and TASK averaged −0.7 in oxides and fluorides. VASP gives the levels, and our own scripts find the band edges. Any check in GPAW calls Libxc through a wrapper of our own for LAK and HLE17, and makes some of its PAW files afresh."}, "values": {"band_gap_in_TASK_in_eV": 3.0, "excess_of_the_least_direct_gap_over_the_band_gap_in_TASK_in_eV": 0.11}, "structure": {"cell": {"a": 7.543, "b": 6.406, "c": 6.17}, "sites": [["Cu", "4b", 0.2479, 0.1766, 0], ["Mg", "2a", 0, 0.3439, 0.4897], ["Si", "2a", 0, 0.678, 0.9919], ["S", "2a", 0, 0.3587, 0.889], ["S", "2a", 0, 0.6953, 0.3389], ["S", "4b", 0.2284, 0.8379, 0.8691]], "relaxed_in": "r²SCAN", "starting_structure": "a measured one from the Crystallography Open Database"}, "notes_on_the_results": {"notes": ["Band gap in TASK, by VASP, on the structure that r²SCAN gave: 3.00 eV, indirect, from Γ to a point near k = (0, 0, 0.33). The least direct gap is 3.11 eV, at the zone-boundary point k = (0, 0.5, 0). Here k is in the reciprocal axes of the conventional cell.", "Band gap in r²SCAN itself, by our DFT code in the ground state: 2.22 eV, direct, at Γ."]}, "run_times": {"this_calculation": ["VASP, TASK ground state and band-edge search (16 atoms, 36 k-points): 11 min on 16 vCPUs (Intel Xeon)."]}}